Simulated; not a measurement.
{"formula": "YZnGa", "space_group": "Immm", "property": "relaxed structure and formation energy", "method": {"name": "r²SCAN", "program": "dft", "known_error": "On alloys and other crystals with few anions or none in our tests, it missed measured formation enthalpies by 0.05 eV per atom and volumes by 1.5% on average. Its competing phases and elements may have used any of our builds. Put on one zero, their energies agreed within 0.13 meV per atom in nine of ten, but about one magnetic run in fifty ended in another state."}, "notes": ["A learned potential took the relaxation's first steps, and DFT finished it. No distortion of lower symmetry was looked for, except any that an order of spins or orbitals brings, so the crystal may be unstable against one.", "The hull is built from a list of measured and predicted phases of these elements, in the same method. Most of those were relaxed by a learned potential and then loosely by DFT, which in a few left the potential's cell as it was.", "In our tests the cohesive energies of 22 transition metals missed by 0.4 eV per atom on average, and a compound carries its elements' errors in proportion.", "The states at the Fermi level are averaged over about 0.1 eV.", "The formation energy is relative to hcp Y (ferromagnetic in r²SCAN, unlike the real metal; the moments lower that metal by about 40 meV per Y atom), hcp Zn and α-Ga."], "caution": "Some of these results are doubtful; see the notes after them.", "values": {"formation_energy_eV_per_atom": -0.639, "energy_above_hull_meV_per_atom": 38, "cohesive_energy_eV_per_atom": 3.45, "band_gap_eV": 0.0, "states_at_fermi_level_per_eV_per_atom": 0.57, "unenhanced_sommerfeld_coefficient_mJ_per_K2_per_mol_of_atoms": 1.35, "density_g_per_cm3": 6.17, "volume_Å3_per_atom": 20.08, "magnetic_order": "none", "dimensions_of_bonding": 3, "is_polar": false, "nearest_neighbours_Å": {"Zn–Ga": 2.51, "Y–Zn": 3.1}, "neighbours": {"Y": "6 Zn (4 at 3.10 and 2 at 3.13 Å), 6 Ga (2 at 3.11 and 4 at 3.12 Å) and 2 Y at 3.64 and 3.71 Å", "Zn": "2 Ga at 2.51 Å, 1 Zn at 2.51 Å and 6 Y (4 at 3.10 and 2 at 3.13 Å)", "Ga": "2 Zn at 2.51 Å, 1 Ga at 2.52 Å and 6 Y (2 at 3.11 and 4 at 3.12 Å)"}, "lowest_mixture_of_other_formulas": [{"formula": "Y3Zn2Ga4", "space_group": "C2/m", "share_of_atoms": 0.5, "formation_energy_eV_per_atom": -0.684, "structure_is_from": "Alexandria"}, {"formula": "Y3Zn4Ga2", "space_group": "C2/m", "share_of_atoms": 0.5, "formation_energy_eV_per_atom": -0.582, "structure_is_from": "Alexandria"}], "energy_above_that_mixture_meV_per_atom": -6}, "structure": {"cell": {"a": 4.339, "b": 7.355, "c": 7.551}, "sites": [["Y", "4g", 0, 0.2523, 0], ["Zn", "4i", 0, 0, 0.3336], ["Ga", "4j", 0.5, 0, 0.167]], "relaxed_in": "r²SCAN", "before_relaxation": {"source": "a calculated one from the Alexandria database", "space_group": "C2/m", "cell": {"a": 10.54, "b": 4.409, "c": 7.251, "beta": 133.45}, "sites": [["Y", "4i", 0.004, 0, 0.2512], ["Zn", "4i", 0.3332, 0, 0.8395], ["Ga", "4i", 0.333, 0, 0.3278]]}}, "notes_on_the_results": {"notes": ["The crystal's relaxation began in space group C2/m with 6 atoms in the primitive cell, and ended within 0.03 Å of the higher symmetry of space group Immm.", "The crystal lies 38 meV per atom above another structure of this formula, one built by analogy with a form of ErZnGa, in space group P6_3mc. That structure has a formation energy of −0.677 eV per atom and 19.9 Å³ per atom, and is listed with 6 atoms in its primitive cell. On its own mesh of k-points, that structure's gap is zero in r²SCAN.", "Another structure of this formula, one from the Materials Project in space group P6_3/mmc, lies 13 meV per atom below the crystal.", "No lower state came from starting with parallel or opposed spins."]}, "run_times": {"relaxation_and_ground_state": ["The learned potential PET-MAD, first guess at the structure, which DFT may not use (6 atoms): 9 s on 4 vCPUs (Intel Xeon).", "r²SCAN single point, 6 runs (6 atoms): from 9 s (256 k-points, light settings) to 30 s (256 k-points, spin-polarised, light settings) on 4 vCPUs (Intel Xeon), summing to 2.1 min.", "r²SCAN single point, 4 runs (12 atoms, 128 k-points, spin-polarised, light settings): 4 to 13 s each on 16 vCPUs, summing to 37 s.", "r²SCAN relaxation, 2 runs (6 atoms): 17 s (320 k-points, 7 steps) and 25 s (768 k-points, 6 steps) on 16 vCPUs (Intel Xeon).", "r²SCAN single point with band energies (6 atoms, 360 k-points, bands at 578 k-points): 18 s on 16 vCPUs (Intel Xeon).", "Together these used 35 vCPU-minutes."]}}